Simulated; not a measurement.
{"formula": "FePO4", "space_group": "Cmcm", "property": "vacancy", "of": {"defect": "O vacancy", "site": ["O", "8f", 0, 0.2423, 0.0511], "charge": 0}, "method": {"name": "r²SCAN+U (U = 2.5 eV on Fe) supercell, relaxed in a fixed cell", "program": "dft", "known_error": ""}, "notes": ["It is in an antiferromagnetic supercell of 96 atoms that repeats every 10.5 Å.", "With a U, the energy of elemental O has a shift that is fitted to measured formation enthalpies.", "In the compound the chemical potential of O is at most its element's, and wherever it is lower, the vacancy costs less by as much.", "Only the neutral defect was calculated, though in a crystal with a gap a charged one may cost less.", "An element's sites are numbered in the order in which the structure lists them.", "The remaining notes are on the crystal's structure and ground state.", "In our tests on oxides, the gap in r²SCAN with a U missed measured ones by 0.5 eV on average, and was about as often too wide as too narrow.", "r²SCAN+U can choose the wrong magnetic order, or give one to a crystal that really has none."], "caution": "Some of these results are doubtful; see the notes after them.", "values": {"formation_energy_with_its_atom_put_in_its_element_eV": 4.51, "element_as": "O₂'s fitted energy", "change_of_net_moment_muB": 0.0}, "structure": {"cell": {"a": 5.233, "b": 7.805, "c": 6.363}, "sites": [["Fe", "4a", 0, 0, 0], ["P", "4c", 0, 0.3491, 0.25], ["O", "8f", 0, 0.2423, 0.0511], ["O", "8g", 0.2432, 0.4659, 0.25]], "relaxed_in": "r²SCAN+U (U = 2.5 eV on Fe)", "starting_structure": "a calculated one from the Materials Project"}, "ground_state": {"method": "r²SCAN+U", "program": "dft", "energy_above_hull_meV_per_atom": 0, "magnetic_order": "antiferromagnetic"}, "notes_on_the_results": {"notes": ["Those differ slightly, which adds to the error of any difference between the runs, and can by itself fail a check.", "Of the sites that DFT relaxed, the cheapest is O1.", "Relaxing moves the nearest atom, P, by 0.19 Å inwards.", "The crystal's gap in r²SCAN+U is 2.32 eV, and the vacancy leaves 2.0 electrons in it, about 0.7 eV above the valence band.", "Taken as a simple anion's, the vacancy frees two electrons. A U can hold them on single atoms, so relaxations were started with them on chosen atoms, and with none chosen. In the lowest, no single atom with a U takes up much of them. Of the three starts, one ended in that state. The start on 1 Fe at 1.9 Å and 1 Fe at 3.3 Å ended with them on 1 Fe at 1.9 Å, at about the same energy. The start on 1 Fe at 3.3 Å and 1 Fe at 3.4 Å ended with them on 1 Fe at 3.4 Å, 0.28 eV higher, and with a net moment of 2.0 μB in the cell against the lowest's 0.0. Other placements may be lower.", "A learned potential (PET-OMat) gave DFT its first guesses. It also pushed the atoms around this vacancy to look for other minima, and the lowest that it reached in that way led DFT to a higher form. Also relaxed: O1 from a pushed guess, 0.27 eV higher (its largest move is P's 0.55 Å and its highest filled level lies about 1.6 eV above the valence band); O2, 0.72 eV higher (its largest move is P's 0.14 Å and its highest filled level lies about 0.9 eV above the valence band).", "The remaining notes are on the crystal's structure and ground state.", "In rougher runs, whose k-points may differ, another magnetic order lies only 2.6 meV per Fe above the one that is given, and has a gap in r²SCAN+U that is about 0.3 eV narrower."]}, "run_times": {"this_property": ["The learned potential PET-OMat, relaxations of a supercell with a vacancy (95 atoms, 2 defect positions): 1.9 min on 16 vCPUs (AMD EPYC).", "r²SCAN+U relaxation in a fixed cell, 2 runs (95 atoms, 8 k-points, spin-polarised): 35 min (8 steps) and 36 min (9 steps) on 16 vCPUs (AMD EPYC).", "r²SCAN+U relaxation in a fixed cell, 8 runs (8 k-points, spin-polarised): from 35 s (96 atoms, 5 steps) to 4.7 min (95 atoms, 8 steps) on 16 vCPUs (AMD EPYC), summing to 22 min.", "r²SCAN+U single point, 2 runs (12 atoms, spin-polarised): 12 s (64 k-points) and 16 s (128 k-points) on 4 vCPUs (AMD EPYC).", "r²SCAN+U single point (95 atoms, 16 k-points, spin-polarised): 72 s on 16 vCPUs (AMD EPYC).", "Together these used 26 vCPU-hours.", "Its runs, timed or not, include those on the perfect crystal, but not any shared ones behind its element's energy."]}}